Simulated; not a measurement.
{"formula": "Cu4O(AsO4)2", "space_group": "Pnma", "property": "altermagnetism and spin splitting", "method": {"name": "r²SCAN+U (U = 3 eV on Cu)", "program": "dft", "known_error": "Its classing of a given order agreed with a second analysis for all 137 antiferromagnets in our tests, so it is as sure as the calculated order and structure."}, "notes": ["These values belong to the calculated collinear order, which may well not be the real one, and another order would have others.", "The remaining notes are on the crystal's structure and ground state.", "In our tests on ten oxides and oxychlorides of divalent Cu, the gap in r²SCAN with a U missed measured ones by 0.4 eV on average, and was from 1.0 too narrow to 0.4 too wide.", "r²SCAN+U can choose the wrong magnetic order, or give one to a crystal that really has none."], "caution": "The crystal's structure or ground state is in some doubt; see the notes after the results.", "structure": {"cell": {"a": 8.265, "b": 6.382, "c": 13.923}, "sites": [["Cu", "4c", 0.0814, 0.25, 0.0847], ["Cu", "4c", 0.3646, 0.25, 0.9461], ["Cu", "8d", 0.1445, 0.0064, 0.6543], ["As", "4c", 0.1594, 0.25, 0.414], ["As", "4c", 0.4999, 0.25, 0.6572], ["O", "4c", 0.0979, 0.25, 0.5314], ["O", "4c", 0.1116, 0.25, 0.7395], ["O", "4c", 0.1305, 0.25, 0.9361], ["O", "4c", 0.3124, 0.25, 0.0872], ["O", "4c", 0.3571, 0.25, 0.4014], ["O", "8d", 0.0888, 0.0265, 0.3614], ["O", "8d", 0.1181, 0.5348, 0.1506]], "relaxed_in": "r²SCAN+U (U = 3 eV on Cu)", "starting_structure": "a measured one from the Crystallography Open Database"}, "values": {"is_altermagnet": false, "largest_spin_moment_within_a_sphere_μB": 0.73, "best_other_order_less_best_altermagnet_meV_per_magnetic_atom": -1.3}, "ground_state": {"method": "r²SCAN+U", "program": "dft", "energy_above_hull_meV_per_atom": 8, "magnetic_order": "antiferromagnetic"}, "notes_on_the_results": {"notes": ["In the calculated order, spins are opposed in half of the Cu1–Cu3 pairs at 2.96 Å and in all of the Cu1–Cu2 pairs at 3.03 Å. An element's sites are numbered as they come in the structure. The real crystal's pattern can be another.", "It isn't an altermagnet, since a translation takes one spin's atoms to the other's, which makes the two spins' bands the same at every k-point. Of the orders that were searched, the best altermagnet lies 1.3 meV per Cu higher. That compares the best order of each sort on the structure and k-points of the search's rougher runs, and so leaves out what each gains by relaxing.", "The remaining notes are on the crystal's structure and ground state.", "In its magnetic order, a distortion shifts atoms by up to 0.02 Å, which is averaged out in the structure that is given."]}}